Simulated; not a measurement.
{"formula": "RbTlMgCl6", "space_group": "P312", "property": "relaxed structure and formation energy", "method": {"name": "r²SCAN+rVV10", "program": "dft"}, "notes": ["A learned potential took the relaxation's first steps, and DFT finished it. No distortion of lower symmetry was looked for, except any that an order of spins or orbitals brings, so the crystal may be unstable against one.", "The values with spin–orbit coupling rest on a further run, with no atom moved. All the others leave it out.", "The hull is built from a list of measured and predicted phases of these elements, in the same method. Most of those were relaxed by a learned potential and then loosely by DFT, which in a few left the potential's cell as it was.", "Without spin–orbit coupling, which lowers free atoms of Tl, Pb, Bi and Po, the cohesive energy is too high.", "The formation energy is relative to bcc Rb, hcp Tl, hcp Mg and Cl₂ molecules.", "Our list of phases has no other structure of this formula, so none was compared.", "The gap of a halide in r²SCAN+rVV10 is typically 25 to 35% too narrow, by our tests."], "values": {"formation_energy_eV_per_atom": -1.691, "energy_above_hull_meV_per_atom": 16, "cohesive_energy_eV_per_atom": 3.12, "band_gap_eV": 2.92, "gap_is_direct": true, "least_direct_gap_eV": 2.92, "density_g_per_cm3": 3.23, "volume_Å3_per_atom": 30.09, "magnetic_order": "none", "formation_energy_with_spin_orbit_eV_per_atom": -1.681, "band_gap_with_spin_orbit_eV": 2.91, "least_direct_gap_with_spin_orbit_eV": 2.91, "dimensions_of_bonding": 3, "is_polar": false, "nearest_neighbours_Å": {"Mg–Cl": 2.51, "Tl–Cl": 2.6, "Rb–Cl": 3.24}, "neighbours": {"Rb": "6 Cl at 3.24 Å [RbCl₆ octahedron, angles 82 to 100°]", "Tl": "6 Cl at 2.60 Å [TlCl₆ octahedron, angles 81 to 97°]", "Mg": "6 Cl at 2.51 Å [MgCl₆ octahedron, angles 85 to 97°]", "Cl": "1 Mg at 2.51 Å, 1 Tl at 2.60 Å and 1 Rb at 3.24 Å"}, "shortest_distances_of_other_pairs_Å": {"Tl–Mg": 3.81}, "lowest_mixture_of_other_formulas": [{"formula": "Rb3Tl2Cl9", "space_group": "R-3c", "share_of_atoms": 0.518, "formation_energy_eV_per_atom": -1.59, "structure_is_by_analogy": true}, {"formula": "MgCl2", "space_group": "R-3m", "share_of_atoms": 0.333, "formation_energy_eV_per_atom": -2.229, "structure_is_from": "the Materials Project"}, {"formula": "TlCl3", "space_group": "C2/m", "share_of_atoms": 0.148, "formation_energy_eV_per_atom": -0.939, "structure_is_from": "the Materials Project"}], "energy_above_that_mixture_meV_per_atom": 16}, "structure": {"cell": {"a": 6.605, "c": 7.167}, "sites": [["Rb", "1a", 0, 0, 0], ["Tl", "1d", "1/3", "2/3", 0.5], ["Mg", "1f", "2/3", "1/3", 0.5], ["Cl", "6l", 0.3764, 0.0113, 0.2952]], "relaxed_in": "r²SCAN+rVV10", "before_relaxation": {"source": "a calculated one from the Alexandria database", "space_group": "P312", "cell": {"a": 6.738, "c": 7.342}, "sites": [["Rb", "1a", 0, 0, 0], ["Tl", "1d", "1/3", "2/3", 0.5], ["Mg", "1f", "2/3", "1/3", 0.5], ["Cl", "6l", 0.3818, 0.0119, 0.2976]]}}, "notes_on_the_results": {"notes": ["Through its 6 Cl, Tl shares edges with 3 Mg. Through its 6 Cl, Mg shares edges with 3 Tl. That count leaves out Rb.", "No moments survive from a start with parallel spins.", "The band gap is direct, at Γ. The valence bands are as high at A, to within 0.01 eV."], "on_the_method": {"known_error": "On compounds with a large volume per atom in our tests, it missed measured formation enthalpies by 0.06 eV per atom and volumes by 1.7% on average. Its competing phases and elements may have used any of our builds. Put on one zero, their energies agreed within 0.13 meV per atom in nine of ten, but about one magnetic run in fifty ended in another state."}}, "run_times": {"relaxation_and_ground_state": ["The learned potential PET-MAD, first guess at the structure, which DFT may not use (9 atoms): 18 s on 4 vCPUs (Intel Xeon).", "r²SCAN+rVV10 single point, 3 runs (9 atoms): from 6 s (3×3×3 k-mesh) to 15 s (150 k-points) on 4 vCPUs, summing to 32 s.", "r²SCAN+rVV10 relaxation (9 atoms, 48 k-points, 7 steps): 22 s on 4 vCPUs (Intel Xeon).", "r²SCAN+rVV10 single point with band energies, 2 runs (9 atoms, 4×4×4 k-mesh): 9 s (bands at 21 k-points) and 22 s (bands at 54 k-points) on 4 vCPUs.", "r²SCAN+rVV10+SOC single point with band energies (9 atoms, 3×3×3 k-mesh, bands at 10 k-points): 11 s on 16 vCPUs (AMD EPYC).", "Together these used 9.8 vCPU-minutes."]}}